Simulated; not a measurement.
{"formula": "Y2Mg3Rh2", "space_group": "C2/m", "property": "electric field gradients and quadrupole couplings", "method": {"name": "r²SCAN", "program": "dft", "known_error": "In our tests on 74 crystals, 83 quadrupole couplings of various elements lay typically 10% from the measured ones, and within 25% four times in five, though small ones can be far off."}, "notes": ["The gradients are for atoms at rest. Vzz is the tensor's principal value of largest size. A coupling is the size of eQVzz/h, for the isotope's tabulated quadrupole moment Q (Stone, IAEA, INDC(NDS)-0833, 2021). A site's number counts its element's sites in the structure's order."], "caution": "Some of these results are doubtful; see the notes after them.", "values": {"sites": {"Y": {"Vzz_1e21_V_per_m2": 3.91, "asymmetry": 0.32}, "Mg1": {"Vzz_1e21_V_per_m2": -1.77, "asymmetry": 0.15, "Vzz_axis": "towards a neighbouring Rh", "isotope": "25Mg", "quadrupole_coupling_size_MHz": 8.53, "highest_NQR_line_MHz": 2.55}, "Mg2": {"Vzz_1e21_V_per_m2": -1.04, "asymmetry": 0.87, "Vzz_axis": "along b", "isotope": "25Mg", "quadrupole_coupling_size_MHz": 5.0, "highest_NQR_line_MHz": 1.35}, "Rh": {"Vzz_1e21_V_per_m2": -8.22, "asymmetry": 0.62}}}, "structure": {"cell": {"a": 10.138, "b": 4.159, "c": 7.174, "beta": 97.54}, "sites": [["Y", "4i", 0.3743, 0, 0.6302], ["Mg", "2a", 0, 0, 0], ["Mg", "4i", 0.314, 0, 0.1361], ["Rh", "4i", 0.0928, 0, 0.657]], "relaxed_in": "r²SCAN", "starting_structure": "a calculated one from the Alexandria database"}, "ground_state": {"method": "r²SCAN", "program": "dft", "energy_above_hull_meV_per_atom": 52, "magnetic_order": "none"}, "notes_on_the_results": {"notes": ["At Y and Rh, a coarser mesh of k-points may change the gradient by up to a quarter, or by 0.04 × 10²¹ V/m² where it is small.", "Where the asymmetry is near 1, Vzz's sign and axis say little."]}, "run_times": {"this_property": ["r²SCAN single point with electric field gradients, 2 runs (7 atoms): 21 s (2,916 k-points) and 22 s (1,350 k-points) on 16 vCPUs (Intel Xeon)."]}}